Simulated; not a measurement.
{"material": "amorphous As₁₇Se₅₈Te₁₃S₁₂", "family": "infrared chalcogenide glasses", "design": {"base": "Se", "second": "S", "second_percent": 12, "third": "Te", "third_percent": 13, "fourth": "As", "fourth_percent": 17}, "nominal_atomic_percent": {"As": 17.0, "S": 12.0, "Se": 58.0, "Te": 13.0}, "method": "One cell of this glass, which learned potentials quenched from the melt and DFT then relaxed. One cell's values scatter about the glass's. The melts were cooled under a load, which was chosen to bring six trial glasses near their measured densities. So fast a quench leaves more disorder than a real glass has, and the composition may really crystallise or unmix. VASP then calculated the cells in r²SCAN+rVV10 at one k-point, without spin. A cell counts as relaxed if no force is over 0.15 eV/Å. A learned potential proposes how the ions follow a strain or a field, and directions in which it slides are pinned. That can leave one cell's modulus a fifth too high. The moduli are Voigt's averages, an upper bound. Neighbours are counted within 0.4 Å of the sum of their covalent radii but not across four-membered rings, and their means are over the atoms. The mean bond length averages each kind of bond's median. The formation energy is from the elements' crystals and molecules, whose runs had their own cutoff and k-meshes, with no correction. The electrons' responses are plain r²SCAN's. The spectrum is of independent electrons on a finer mesh, with the empty bands raised by HSE06's shift. Tauc's line is fitted where α is 100,000 to 400,000 per cm. The index is at 1550 nm, from that spectrum alone. The index leaves out the defects' absorption, below the Tauc gap or under 0.25 eV in r²SCAN. A nearly gapless cell's index can be a fifth from the others'.", "check_against_measurements": {"summary": "Against measurements on chalcogenide films and glasses, this method's mean error, and its root-mean-square error in a change, were: density 3% low and 4% (32 cases, and 1 with no value); Young's modulus 14% low and 20% (32 cases); index 7% high and 11% (18 cases); dielectric constant κ 4% high and 24% (8 cases, and 2 with no value); Tauc gap 22% low and 29% (27 cases). Over amorphous materials of all sorts, they were 1% high and 2% for 50 bond lengths, and 1% high and 13% for 53 coordination numbers. Between like materials the Tauc gap did no better than predicting no change. There were too few cases to judge dielectric constant κ. No formation energy or thermal conductivity was compared.", "properties": {"density": {"bar": "met", "least_change_taken_as_resolved": "10%"}, "Young's modulus": {"bar": "missed, with an error in a change of 20%, against a bar of 13% and 44% for predicting no change", "least_change_taken_as_resolved": "22%"}, "refractive index": {"bar": "missed, with an error in a change of 11%, against a bar of 3.5% and 22% for predicting no change", "least_change_taken_as_resolved": "13%"}, "mean bond length": {"bar": "missed, with an error in a change of 2.7% among films, against a bar of 2% and 22% for predicting no change", "least_change_taken_as_resolved": "4%"}, "mean coordination number": {"bar": "missed, with an error in a change of 13% (15% among films), against a bar of 10% and 69% for predicting no change", "least_change_taken_as_resolved": "17%"}}, "failed": {"Tauc gap, between like materials": "an error in a change of 29%, against a bar of 9% and 24% for predicting no change"}}, "atoms_in_the_cell": {"As": 18, "S": 12, "Se": 59, "Te": 13}, "density_g_per_cm3": 4.373, "youngs_modulus_gpa": 14.396, "mean_coordination": 2.216, "mean_bond_length_angstrom": 2.426, "formation_energy_ev_per_atom": 0.051, "bulk_modulus_gpa": 12.277, "shear_modulus_gpa": 5.518, "failures": [], "structure_from_the_learned_potential": {"cubic_cell_side_angstrom": 14.467, "positions_angstrom": {"As": [[5.157, 1.226, 4.424], [10.547, 4.031, 9.446], [3.888, 12.342, 5.196], [12.308, 6.988, 9.205], [7.918, 7.301, 11.06], [3.621, 9.143, 0.841], [10.128, 9.596, 0.382], [12.382, 3.798, 3.903], [10.733, 12.599, 0.278], [10.333, 5.614, 1.9], [0.593, 13.899, 7.932], [14.408, 11.435, 10.362], [9.65, 14.252, 10.101], [3.336, 1.191, 13.148], [0.41, 10.338, 13.386], [8.092, 0.596, 1.422], [7.815, 7.423, 14.432], [5.905, 12.098, 1.91]], "S": [[9.415, 13.24, 1.992], [0.931, 0.623, 2.722], [11.907, 6.902, 2.752], [10.777, 6.008, 10.524], [13.23, 11.415, 12.274], [8.232, 9.027, 1.498], [8.798, 4.513, 6.541], [6.647, 11.497, 10.771], [2.09, 3.045, 13.141], [10.187, 3.852, 3.424], [8.981, 9.871, 6.191], [12.37, 1.522, 4.105]], "Se": [[5.408, 3.889, 2.602], [14.222, 12.042, 5.308], [0.417, 14.214, 13.71], [5.421, 2.244, 12.38], [8.254, 4.312, 8.697], [5.731, 2.836, 6.112], [1.122, 2.851, 11.163], [12.37, 10.067, 7.464], [9.984, 2.714, 11.388], [1.346, 12.259, 0.142], [4.021, 10.198, 8.385], [2.804, 13.717, 9.068], [0.167, 9.211, 2.487], [5.151, 14.111, 6.263], [10.611, 5.762, 6.515], [6.929, 5.17, 11.775], [0.979, 6.763, 1.792], [13.513, 13.572, 9.738], [5.98, 7.664, 3.524], [3.771, 12.816, 2.858], [13.267, 2.885, 11.759], [2.463, 2.498, 7.153], [5.065, 7.256, 1.364], [13.462, 8.357, 6.275], [13.357, 9.356, 0.561], [5.532, 10.656, 5.463], [13.42, 11.486, 3.256], [5.057, 10.878, 14.439], [7.431, 0.193, 9.293], [13.459, 8.223, 10.94], [5.849, 4.843, 4.7], [0.032, 1.266, 4.62], [10.141, 7.567, 13.535], [6.374, 7.959, 9.275], [3.843, 1.354, 1.061], [10.789, 8.755, 8.673], [10.78, 1.017, 8.357], [6.845, 8.749, 12.664], [11.049, 0.152, 13.499], [0.968, 8.124, 7.635], [6.241, 13.882, 0.306], [1.998, 2.468, 1.992], [7.292, 3.497, 1.329], [9.966, 11.918, 9.479], [0.3, 1.822, 8.009], [6.398, 13.798, 11.17], [3.126, 10.007, 10.5], [0.712, 5.267, 5.009], [7.74, 11.311, 8.936], [11.788, 3.979, 0.726], [0.829, 6.736, 10.819], [8.439, 11.703, 5.214], [9.283, 11.274, 13.327], [7.336, 0.261, 3.723], [12.351, 4.196, 6.347], [3.563, 8.007, 13.185], [11.095, 10.717, 3.396], [10.336, 13.152, 5.478], [5.288, 6.152, 8.3]], "Te": [[1.92, 10.418, 6.82], [9.276, 0.843, 6.272], [10.625, 8.463, 4.512], [1.322, 6.591, 13.388], [1.959, 5.036, 7.229], [2.419, 12.488, 11.23], [3.914, 8.653, 4.781], [12.876, 5.045, 13.103], [4.406, 2.51, 10.041], [2.669, 5.964, 3.47], [3.74, 5.192, 10.131], [12.962, 0.544, 0.729], [8.875, 4.22, 13.123]]}}, "structure_relaxed_by_dft": {"cubic_cell_side_angstrom": 14.514, "positions_angstrom": {"As": [[5.045, 1.008, 4.529], [10.719, 4.054, 9.323], [3.827, 12.152, 5.226], [12.446, 6.997, 9.258], [7.873, 7.366, 10.928], [3.751, 9.065, 0.992], [10.178, 9.917, 0.156], [12.379, 3.786, 3.819], [10.708, 12.915, 0.175], [10.483, 5.68, 1.76], [0.421, 13.924, 8.17], [14.311, 11.575, 10.624], [9.532, 14.225, 10.092], [3.402, 1.221, 13.326], [0.328, 10.318, 13.573], [7.927, 0.688, 1.554], [7.994, 7.585, 14.284], [5.915, 12.049, 1.967]], "S": [[9.542, 13.686, 1.989], [1.004, 0.591, 2.885], [12.073, 6.896, 2.728], [10.805, 6.021, 10.446], [13.179, 11.48, 12.564], [8.37, 9.178, 1.325], [8.832, 5.099, 6.434], [6.43, 11.543, 10.559], [2.065, 3.017, 13.403], [10.188, 3.982, 3.301], [9.043, 9.849, 6.148], [12.35, 1.498, 4.007]], "Se": [[5.534, 3.712, 2.841], [14.171, 12.159, 5.26], [0.588, 14.123, 13.861], [5.472, 2.348, 12.619], [8.459, 4.14, 8.456], [5.491, 2.636, 6.273], [1.168, 2.839, 11.374], [12.47, 10.053, 7.359], [9.81, 2.772, 11.187], [1.278, 12.156, 0.412], [3.921, 10.307, 8.391], [2.707, 13.74, 9.27], [0.259, 9.359, 2.582], [5.008, 13.98, 6.371], [10.853, 5.913, 6.523], [6.855, 5.317, 11.777], [1.105, 6.867, 1.836], [13.493, 13.736, 10.077], [6.104, 7.457, 3.668], [3.764, 12.747, 2.913], [13.321, 3.001, 11.787], [2.475, 2.247, 7.134], [5.349, 7.218, 1.397], [13.53, 8.34, 6.156], [13.426, 9.212, 0.707], [5.568, 10.543, 5.453], [13.49, 11.582, 3.194], [5.065, 10.857, 0.037], [7.409, 0.135, 9.061], [13.541, 8.222, 11.023], [5.635, 4.744, 5.02], [14.441, 1.252, 4.677], [10.293, 7.896, 13.341], [6.195, 7.994, 9.255], [3.914, 1.269, 1.222], [10.939, 8.767, 8.649], [10.904, 0.873, 8.439], [6.924, 8.888, 12.563], [11.291, 0.387, 13.468], [0.919, 7.924, 7.632], [6.269, 13.841, 0.367], [2.162, 2.453, 2.238], [7.17, 4.566, 1.565], [9.877, 11.856, 9.493], [0.23, 1.792, 8.098], [6.359, 13.836, 11.003], [2.981, 9.954, 10.46], [0.829, 5.062, 4.869], [7.684, 11.311, 8.818], [11.918, 4.023, 0.634], [0.99, 6.878, 10.882], [8.504, 11.672, 5.163], [9.165, 11.69, 13.31], [7.277, 0.222, 3.872], [12.288, 4.055, 6.269], [3.601, 8.107, 13.326], [11.13, 10.762, 3.22], [10.339, 13.201, 5.493], [5.217, 6.088, 8.368]], "Te": [[1.851, 10.199, 6.809], [9.335, 0.843, 6.421], [10.79, 8.556, 4.361], [1.381, 6.614, 13.461], [2.011, 4.767, 7.152], [2.42, 12.414, 11.351], [4.017, 8.472, 4.846], [12.993, 5.184, 13.106], [4.561, 2.483, 10.248], [2.773, 5.807, 3.375], [3.577, 5.064, 10.084], [13.179, 0.632, 0.677], [8.932, 4.413, 12.911]]}}, "run_times": ["melt and quench on a learned NEP in LAMMPS, and an anneal on PET-MAD-S 1.6, 6 runs (98 to 102 atoms): 1,184 to 1,648 s each on 4 vCPUs (AMD EPYC).", "r²SCAN+rVV10 relaxation in VASP, 6 runs (98 to 102 atoms): 674 to 1,996 s each on 16 vCPUs (AMD EPYC, Intel Xeon).", "r²SCAN response to a field in VASP (98 atoms): 2,174 s on 16 vCPUs (AMD EPYC).", "r²SCAN+rVV10 force constants in VASP (98 atoms): 869 s on 16 vCPUs (Intel Xeon).", "r²SCAN+rVV10 elastic constants in VASP, 6 runs (98 to 102 atoms): 1,030 to 1,951 s each on 16 vCPUs (AMD EPYC, Intel Xeon).", "HSE06 levels in VASP, 4 runs (98 to 102 atoms): 215 to 310 s each on 16 vCPUs (AMD EPYC, Intel Xeon).", "r²SCAN optical spectrum in VASP, 4 runs (98 to 102 atoms): 563 to 1,067 s each on 16 vCPUs (AMD EPYC, Intel Xeon).", "r²SCAN response to a field in VASP, with no result, 3 runs: 84 to 105 s each on 16 vCPUs (AMD EPYC, Intel Xeon)."]}